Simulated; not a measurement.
{"material": "ZrNi₃ on SiGe(001)", "family": "metallic compounds on silicon and germanium", "design": {"semiconductor": "SiGe", "face": "(001)", "contact": "ZrNi3"}, "name": "ZrNi₃ on SiGe(001)", "semiconductor": "SiGe", "semiconductor_face": "(001)", "contact": "ZrNi3", "contact_structure": "relaxed from COD 1523228", "contact_space_group": "P6_3/mmc", "spin": "none, so any magnetic order is left out", "terminating_element": null, "segregated_element": null, "method": "Periodic cells of alternating semiconductor and contact, each with two interfaces and its own orientation of the contact, which takes the strain. The learned potential PET-MAD chose each cell's endings and arrangement. Our DFT code then relaxed all but the semiconductor's middle in r²SCAN (PAW, 480 eV). A barrier joins r²SCAN's Fermi level to the bulk's HSE06 band edges through the electrostatic potential in that middle, with spin–orbit coupling in the valence edge. It and the interface energy are means of the cell's two interfaces. The interface energy is against the bulk semiconductor and the strained contact, whose strain energy is the learned potential's, at the chemical potentials given, which are in the middle of any range that is left free, and against the pure element for any added atoms. That with no reservoir has each cell at the potentials that favour it least, of those that the two crystals allow. A relaxation has settled once its forces are under 0.12 eV/Å and the next step promises under 0.03 eV, or once they are under 0.35 eV/Å and two steps have gained under 0.03 eV.", "check_against_measurements": {"summary": "This method failed its comparison with measurements on such contacts. Against published barriers of 12 compound contacts on Si and Ge, half of them sputtered nitrides and most with one reading, it was 0.30 eV off (root mean square). The difference between two contacts was 0.36 eV off, which is worse than the 0.26 eV of predicting none, and had the right sign in only 7 of 18 pairs that differ by 0.2 eV or more. Three of the nitrides, including the worst miss, had an amorphous layer at the interface, which the calculation lacks, but it fails without them too. SiGe and interface energies are unchecked. So these values are this method's, and aren't known to be a real contact's.", "properties": {}}, "notes": ["every interface is clean and at 0 K; the search lets the outer 3 to 4 Å of each crystal mix, which for a reactive metal can take up most or all of the contact, as that may be only 11 Å thick", "the search is short and can miss the lowest arrangement, and the barriers have no image lowering or band bending", "the k-mesh is shifted to leave out the zone's centre, so states at a band's very edge aren't sampled; a negative barrier means that the Fermi level lies in the band, and its size is rough", "VASP supplied the band edges' small steps from the k-mesh to the true extrema, and the spin–orbit shift", "SiGe is an ordered crystal, which stands for the alloy with equal parts"], "caution": "Some of these results are doubtful; see the notes after them.", "electron_barrier_eV": 0.55, "hole_barrier_eV": 0.48, "hse06_band_gap_eV": 1.03, "interface_energy_J_per_m2": 0.33, "interface_energy_with_no_reservoir_J_per_m2": 0.56, "values_are": "means over the cells", "cells_without_a_result": 0, "barrier_standard_error_eV": 0.08, "barrier_standard_error_is": "from the difference between a cell's two interfaces", "chemical_potentials_against_the_elements_eV": {"Si": 0.01, "Ge": 0.01, "Zr": -0.9, "Ni": -0.29}, "cells": [{"contact_face": "(11-20)", "contact_strains_percent": [2.7, -3.9], "area_angstrom2": 76.9, "formula": "Ge39Ni69Si46Zr21", "electron_barrier_eV": 0.62, "hole_barrier_eV": 0.42, "interface_energy_J_per_m2": 0.09, "depth_of_the_deepest_atom_whose_bonding_differs_from_the_bulks_angstrom": 5.5, "k_mesh": [4, 4, 1], "largest_force_eV_per_angstrom": 0.062, "relaxation_settled": true, "thickest_mixed_layer_angstrom": 4.3, "contact_atoms": 90, "contact_atoms_over_3.6_angstrom_from_the_semiconductors": 40, "structure_from_the_learned_potential": {"lattice_angstrom": [[3.921, 7.841, 0.0], [-7.841, 3.921, 0.0], [-0.69, 0.497, 36.885]], "species": ["Ni", "Ni", "Ni", "Ni", "Ni", "Ni", "Ni", "Ni", "Si", "Zr", "Zr", "Ni", "Ni", "Si", "Zr", "Si", "Ni", "Si", "Ni", "Ni", "Si", "Ni", "Zr", "Si", "Ni", "Ni", "Ni", "Ni", "Ni", "Ge", "Ge", "Ge", "Ge", "Ni", "Ge", "Ni", "Si", "Si", "Si", "Si", "Si", "Ge", "Ge", "Ge", "Ge", "Ge", "Si", "Si", "Si", "Si", "Si", "Ge", "Ge", "Ge", "Ge", "Ge", "Si", "Si", "Si", "Si", "Si", "Ge", "Ge", "Ge", "Ge", "Ge", "Si", "Si", "Si", "Si", "Si", "Ge", "Ge", "Ge", "Ge", "Ge", "Si", "Si", "Si", "Si", "Si", "Ge", "Ge", "Ge", "Ge", "Ge", "Si", "Si", "Si", "Si", "Si", "Ge", "Ge", "Ge", "Ge", "Ge", "Si", "Si", "Si", "Si", "Ge", "Si", "Ni", "Zr", "Ge", "Ni", "Ni", "Ge", "Ni", "Ni", "Ni", "Ni", "Ge", "Si", "Si", "Ni", "Si", "Si", "Si", "Zr", "Ni", "Ni", "Zr", "Zr", "Ni", "Ni", "Zr", "Ni", "Ni", "Ni", "Ni", "Ni", "Ni", "Ni", "Ni", "Ni", "Ni", "Ni", "Ni", "Zr", "Zr", "Zr", "Zr", "Ni", "Ni", "Ni", "Ni", "Ni", "Ni", "Ni", "Ni", "Ni", "Ni", "Ni", "Ni", "Zr", "Zr", "Zr", "Zr", "Ni", "Ni", "Ni", "Ni", "Ni", "Ni", "Ni", "Ni", "Ni", "Ni", "Ni", "Ni", "Zr", "Zr", "Zr", "Zr"], "cartesian_positions_angstrom": [[-5.713, 2.89, -15.518], [-3.606, 4.093, -15.592], [-3.834, 6.986, -15.373], [-2.088, 0.853, -15.338], [-1.656, 8.215, -15.292], [0.132, 4.71, -15.144], [0.87, 2.126, -14.948], [2.184, 6.191, -15.061], [-4.894, 5.35, -14.228], [-2.068, 5.503, -14.125], [-3.559, 9.534, -13.895], [0.129, 7.071, -13.998], [-1.145, 2.874, -13.902], [1.941, 4.051, -13.878], [-3.869, 2.134, -13.714], [-0.576, 0.603, -13.725], [-6.228, 3.883, -13.322], [-1.755, 7.885, -12.854], [-4.008, 7.065, -12.721], [0.17, 4.848, -12.542], [1.716, 6.747, -12.464], [-4.111, 4.519, -12.123], [1.187, 2.213, -12.05], [-1.946, 3.713, -12.027], [-1.715, 1.445, -11.811], [-4.108, 11.193, -11.731], [-1.97, 9.888, -11.605], [0.008, 7.967, -11.555], [-1.915, 5.94, -11.415], [-4.008, 8.988, -10.703], [-3.832, 2.412, -10.702], [-4.076, 6.27, -10.477], [0.196, 5.842, -10.352], [-0.5, 3.476, -10.338], [-0.021, 1.045, -10.003], [1.88, 7.712, -9.933], [-1.997, 9.758, -9.268], [-2.059, 2.105, -9.124], [-1.994, 5.945, -9.082], [2.178, 5.708, -8.991], [-5.912, 5.911, -8.978], [-5.864, 3.837, -7.728], [-1.911, 7.9, -7.709], [-1.985, 4.0, -7.647], [1.949, 7.852, -7.581], [-5.897, 7.803, -7.504], [-0.021, 7.84, -6.244], [-3.947, 3.908, -6.258], [-3.86, 7.841, -6.247], [0.033, 0.009, -6.274], [-0.051, 3.93, -6.224], [-3.921, 1.96, -4.852], [-3.921, 5.881, -4.852], [-3.921, 9.802, -4.852], [0.0, 1.96, -4.852], [0.0, 5.881, -4.852], [1.96, 5.881, -3.465], [-1.96, 1.96, -3.465], [-1.96, 5.881, -3.465], [-1.96, 9.802, -3.465], [-5.881, 5.881, -3.465], [1.96, 7.841, -2.079], [-1.96, 3.921, -2.079], [-1.96, 7.841, -2.079], [-5.881, 3.921, -2.079], [1.96, 3.921, -2.079], [-3.921, 7.841, -0.693], [0.0, 0.0, -0.693], [0.0, 3.921, -0.693], [0.0, 7.841, -0.693], [-3.921, 3.921, -0.693], [-3.921, 9.802, 0.693], [0.0, 1.96, 0.693], [0.0, 5.881, 0.693], [-3.921, 1.96, 0.693], [-3.921, 5.881, 0.693], [-1.96, 5.881, 2.079], [-1.96, 9.802, 2.079], [-5.881, 5.881, 2.079], [1.96, 5.881, 2.079], [-1.96, 1.96, 2.079], [-1.96, 7.841, 3.465], [-5.881, 3.921, 3.465], [1.96, 3.921, 3.465], [1.96, 7.841, 3.465], [-1.96, 3.921, 3.465], [0.0, 3.921, 4.852], [0.0, 7.841, 4.852], [-3.921, 3.921, 4.852], [-3.921, 7.841, 4.852], [0.0, 0.0, 4.852], [0.049, 5.88, 6.255], [-3.947, 1.94, 6.31], [-3.928, 5.943, 6.224], [-3.876, 9.821, 6.206], [-0.088, 1.896, 6.232], [-1.999, 6.702, 7.408], [-2.001, 9.106, 7.579], [-1.954, 1.218, 7.625], [2.068, 6.383, 7.595], [-4.814, 7.215, 8.32], [-6.747, 5.464, 8.283], [-3.792, 2.039, 8.92], [-0.141, 5.332, 9.08], [-5.448, 3.719, 9.324], [1.52, 7.7, 9.386], [-2.802, 6.714, 9.558], [-2.572, 4.161, 9.57], [2.533, 5.333, 9.666], [-0.696, 1.606, 9.732], [-2.625, 9.468, 9.782], [1.219, 3.154, 9.803], [-0.81, 7.908, 10.11], [-4.07, 11.206, 10.103], [-4.626, 7.294, 10.933], [-4.246, 5.018, 10.982], [-2.597, 1.63, 11.075], [-0.564, 3.486, 11.205], [1.229, 6.475, 11.349], [-1.002, 10.36, 11.962], [2.901, 8.208, 12.064], [1.382, 4.34, 12.02], [-6.476, 5.407, 12.134], [-2.325, 6.466, 12.185], [-2.5, 3.708, 12.217], [-0.13, 7.873, 12.401], [-4.072, 9.597, 12.346], [-0.518, 5.28, 13.306], [-0.403, 2.773, 13.398], [-2.631, 1.555, 13.54], [1.654, 6.593, 13.583], [-4.527, 7.199, 13.449], [-4.322, 4.705, 13.562], [-2.268, 8.654, 13.776], [-6.479, 3.34, 13.788], [-4.177, 9.549, 14.944], [-6.159, 5.635, 14.814], [-2.679, 6.363, 14.822], [-4.604, 2.446, 14.89], [1.317, 4.317, 14.85], [-0.687, 0.473, 14.882], [-0.301, 7.594, 14.975], [-2.263, 3.775, 14.905], [-4.526, 7.274, 16.041], [-6.508, 3.374, 16.19], [-2.307, 8.625, 16.186], [-4.294, 4.714, 16.064], [-0.597, 5.311, 16.335], [-2.567, 1.426, 16.322], [1.624, 6.65, 16.315], [-0.352, 2.744, 16.306], [-0.257, 7.588, 17.578], [-2.201, 3.668, 17.568], [1.266, 4.39, 17.523], [-0.709, 0.48, 17.572], [-2.638, 6.326, 17.533], [-4.573, 2.409, 17.563], [-4.224, 9.58, 17.588], [-6.16, 5.671, 17.542], [-0.616, 5.295, 18.772], [-2.573, 1.389, 18.821], [1.613, 6.692, 18.784], [-0.323, 2.724, 18.772], [-4.518, 7.311, 19.006], [-6.491, 3.387, 18.959], [-2.334, 8.637, 19.051], [-4.228, 4.676, 18.918], [-4.167, 9.645, 20.276], [-6.089, 5.66, 20.216], [-2.712, 6.329, 20.216], [-4.61, 2.382, 20.229], [1.32, 4.421, 20.144], [-0.669, 0.473, 20.281], [-0.384, 7.545, 20.214], [-2.166, 3.638, 20.262]]}, "structure_relaxed_in_r2scan": {"lattice_angstrom": [[3.921, 7.841, 0.0], [-7.841, 3.921, 0.0], [-0.694, 0.492, 36.861]], "species": ["Ni", "Ni", "Ni", "Ni", "Ni", "Ni", "Ni", "Ni", "Si", "Zr", "Zr", "Ni", "Ni", "Si", "Zr", "Si", "Ni", "Si", "Ni", "Ni", "Si", "Ni", "Zr", "Si", "Ni", "Ni", "Ni", "Ni", "Ni", "Ge", "Ge", "Ge", "Ge", "Ni", "Ge", "Ni", "Si", "Si", "Si", "Si", "Si", "Ge", "Ge", "Ge", "Ge", "Ge", "Si", "Si", "Si", "Si", "Si", "Ge", "Ge", "Ge", "Ge", "Ge", "Si", "Si", "Si", "Si", "Si", "Ge", "Ge", "Ge", "Ge", "Ge", "Si", "Si", "Si", "Si", "Si", "Ge", "Ge", "Ge", "Ge", "Ge", "Si", "Si", "Si", "Si", "Si", "Ge", "Ge", "Ge", "Ge", "Ge", "Si", "Si", "Si", "Si", "Si", "Ge", "Ge", "Ge", "Ge", "Ge", "Si", "Si", "Si", "Si", "Ge", "Si", "Ni", "Zr", "Ge", "Ni", "Ni", "Ge", "Ni", "Ni", "Ni", "Ni", "Ge", "Si", "Si", "Ni", "Si", "Si", "Si", "Zr", "Ni", "Ni", "Zr", "Zr", "Ni", "Ni", "Zr", "Ni", "Ni", "Ni", "Ni", "Ni", "Ni", "Ni", "Ni", "Ni", "Ni", "Ni", "Ni", "Zr", "Zr", "Zr", "Zr", "Ni", "Ni", "Ni", "Ni", "Ni", "Ni", "Ni", "Ni", "Ni", "Ni", "Ni", "Ni", "Zr", "Zr", "Zr", "Zr", "Ni", "Ni", "Ni", "Ni", "Ni", "Ni", "Ni", "Ni", "Ni", "Ni", "Ni", "Ni", "Zr", "Zr", "Zr", "Zr"], "cartesian_positions_angstrom": [[-5.694, 2.905, -15.497], [-3.578, 4.092, -15.587], [-3.86, 7.015, -15.338], [-2.045, 0.862, -15.329], [-1.656, 8.212, -15.27], [0.128, 4.712, -15.164], [0.861, 2.145, -14.957], [2.205, 6.181, -15.088], [-4.894, 5.322, -14.237], [-2.056, 5.527, -14.118], [-3.536, 9.535, -13.891], [0.156, 7.07, -13.986], [-1.173, 2.868, -13.917], [1.966, 4.047, -13.903], [-3.902, 2.109, -13.706], [-0.562, 0.612, -13.709], [-6.238, 3.888, -13.32], [-1.741, 7.874, -12.82], [-4.007, 7.049, -12.754], [0.188, 4.838, -12.566], [1.708, 6.795, -12.447], [-4.111, 4.518, -12.115], [1.172, 2.232, -12.066], [-1.946, 3.698, -12.03], [-1.708, 1.444, -11.799], [-4.098, 11.19, -11.739], [-1.958, 9.848, -11.576], [0.006, 7.974, -11.518], [-1.904, 5.911, -11.406], [-4.021, 9.006, -10.715], [-3.839, 2.456, -10.698], [-4.064, 6.298, -10.482], [0.198, 5.818, -10.331], [-0.497, 3.454, -10.354], [-0.032, 1.021, -10.009], [1.877, 7.694, -9.918], [-2.058, 9.756, -9.242], [-2.086, 2.099, -9.135], [-1.992, 5.942, -9.066], [2.214, 5.692, -8.977], [-5.918, 5.921, -8.983], [-5.87, 3.842, -7.725], [-1.926, 7.897, -7.704], [-1.986, 3.988, -7.646], [1.952, 7.842, -7.577], [-5.899, 7.802, -7.498], [-0.026, 7.836, -6.24], [-3.942, 3.906, -6.25], [-3.866, 7.839, -6.238], [0.035, 0.011, -6.267], [-0.049, 3.931, -6.215], [-3.921, 1.96, -4.852], [-3.921, 5.881, -4.852], [-3.921, 9.802, -4.852], [0.0, 1.96, -4.852], [0.0, 5.881, -4.852], [1.96, 5.881, -3.465], [-1.96, 1.96, -3.465], [-1.96, 5.881, -3.465], [-1.96, 9.802, -3.465], [-5.881, 5.881, -3.465], [1.96, 7.841, -2.079], [-1.96, 3.921, -2.079], [-1.96, 7.841, -2.079], [-5.881, 3.921, -2.079], [1.96, 3.921, -2.079], [-3.921, 7.841, -0.693], [0.0, 0.0, -0.693], [0.0, 3.921, -0.693], [0.0, 7.841, -0.693], [-3.921, 3.921, -0.693], [-3.921, 9.802, 0.693], [0.0, 1.96, 0.693], [0.0, 5.881, 0.693], [-3.921, 1.96, 0.693], [-3.921, 5.881, 0.693], [-1.96, 5.881, 2.079], [-1.96, 9.802, 2.079], [-5.881, 5.881, 2.079], [1.96, 5.881, 2.079], [-1.96, 1.96, 2.079], [-1.96, 7.841, 3.465], [-5.881, 3.921, 3.465], [1.96, 3.921, 3.465], [1.96, 7.841, 3.465], [-1.96, 3.921, 3.465], [0.0, 3.921, 4.852], [0.0, 7.841, 4.852], [-3.921, 3.921, 4.852], [-3.921, 7.841, 4.852], [0.0, 0.0, 4.852], [0.04, 5.888, 6.256], [-3.94, 1.946, 6.314], [-3.902, 5.95, 6.246], [-3.874, 9.82, 6.201], [-0.073, 1.888, 6.243], [-1.989, 6.744, 7.441], [-1.995, 9.156, 7.552], [-1.965, 1.215, 7.611], [2.058, 6.385, 7.577], [-4.824, 7.22, 8.332], [-6.745, 5.426, 8.297], [-3.734, 2.033, 8.999], [-0.144, 5.363, 9.069], [-5.393, 3.733, 9.346], [1.504, 7.673, 9.36], [-2.831, 6.695, 9.569], [-2.556, 4.138, 9.557], [2.536, 5.345, 9.678], [-0.718, 1.606, 9.74], [-2.587, 9.501, 9.778], [1.184, 3.19, 9.755], [-0.83, 7.902, 10.107], [-4.059, 11.224, 10.067], [-4.652, 7.298, 10.934], [-4.207, 5.008, 11.017], [-2.567, 1.586, 11.126], [-0.55, 3.422, 11.218], [1.242, 6.495, 11.353], [-0.98, 10.365, 11.976], [2.985, 8.213, 12.089], [1.336, 4.352, 12.038], [-6.424, 5.43, 12.152], [-2.329, 6.472, 12.184], [-2.47, 3.701, 12.223], [-0.145, 7.852, 12.4], [-4.043, 9.601, 12.32], [-0.549, 5.298, 13.401], [-0.372, 2.78, 13.437], [-2.615, 1.515, 13.532], [1.668, 6.611, 13.581], [-4.527, 7.22, 13.447], [-4.317, 4.707, 13.579], [-2.266, 8.654, 13.775], [-6.473, 3.35, 13.777], [-4.178, 9.558, 14.934], [-6.149, 5.653, 14.819], [-2.665, 6.352, 14.819], [-4.608, 2.441, 14.878], [1.326, 4.338, 14.867], [-0.674, 0.47, 14.902], [-0.285, 7.614, 14.988], [-2.278, 3.73, 14.911], [-4.513, 7.278, 16.047], [-6.498, 3.376, 16.185], [-2.307, 8.63, 16.188], [-4.286, 4.716, 16.076], [-0.607, 5.315, 16.304], [-2.563, 1.419, 16.335], [1.635, 6.65, 16.317], [-0.338, 2.746, 16.283], [-0.251, 7.583, 17.578], [-2.196, 3.667, 17.555], [1.268, 4.397, 17.517], [-0.699, 0.481, 17.577], [-2.626, 6.334, 17.519], [-4.573, 2.405, 17.565], [-4.212, 9.591, 17.584], [-6.151, 5.671, 17.535], [-0.623, 5.299, 18.769], [-2.569, 1.377, 18.818], [1.624, 6.692, 18.803], [-0.308, 2.729, 18.748], [-4.507, 7.318, 18.994], [-6.479, 3.388, 18.953], [-2.338, 8.632, 19.044], [-4.216, 4.681, 18.899], [-4.176, 9.647, 20.277], [-6.081, 5.647, 20.2], [-2.696, 6.323, 20.205], [-4.6, 2.38, 20.224], [1.311, 4.403, 20.104], [-0.647, 0.488, 20.261], [-0.379, 7.566, 20.205], [-2.162, 3.615, 20.228]]}}, {"contact_face": "(0001)", "contact_strains_percent": [5.2, 1.3], "area_angstrom2": 76.9, "formula": "Ge45Ni73Si47Zr26", "electron_barrier_eV": 0.47, "hole_barrier_eV": 0.57, "interface_energy_J_per_m2": 0.43, "rough_electron_barriers_at_the_semiconductors_upper_and_lower_faces_from_the_field_in_its_middle_eV": [0.73, 0.21], "k_mesh": [6, 2, 1], "largest_force_eV_per_angstrom": 0.08, "relaxation_settled": true, "thickest_mixed_layer_angstrom": 3.1, "contact_atoms": 99, "contact_atoms_over_3.6_angstrom_from_the_semiconductors": 52, "structure_from_the_learned_potential": {"lattice_angstrom": [[3.921, 3.921, 0.0], [-11.762, 7.841, 0.0], [1.747, -1.533, 41.456]], "species": ["Zr", "Zr", "Zr", "Ni", "Ni", "Ni", "Ni", "Ni", "Ni", "Ni", "Ni", "Ni", "Si", "Ni", "Si", "Si", "Ni", "Zr", "Zr", "Zr", "Ni", "Ni", "Si", "Ni", "Ni", "Ni", "Ni", "Ge", "Ni", "Zr", "Ge", "Ge", "Ge", "Ge", "Zr", "Si", "Si", "Si", "Si", "Si", "Ge", "Ge", "Ge", "Ge", "Ge", "Si", "Si", "Si", "Si", "Si", "Ge", "Ge", "Ge", "Ge", "Ge", "Si", "Si", "Si", "Si", "Si", "Ge", "Ge", "Ge", "Ge", "Ge", "Si", "Si", "Si", "Si", "Si", "Ge", "Ge", "Ge", "Ge", "Ge", "Si", "Si", "Si", "Si", "Si", "Ge", "Ge", "Ge", "Ge", "Ge", "Si", "Si", "Si", "Si", "Si", "Ge", "Ge", "Ge", "Ge", "Ge", "Si", "Si", "Si", "Si", "Si", "Ge", "Ge", "Ge", "Ge", "Ge", "Si", "Si", "Si", "Si", "Si", "Ni", "Ni", "Ni", "Ge", "Ge", "Ge", "Ge", "Si", "Si", "Zr", "Ni", "Zr", "Ni", "Ni", "Ni", "Ni", "Ni", "Zr", "Si", "Ge", "Ni", "Ni", "Ni", "Ni", "Ni", "Ni", "Ni", "Ni", "Ni", "Ni", "Zr", "Zr", "Zr", "Ni", "Ni", "Ni", "Ni", "Ni", "Ni", "Ni", "Ni", "Ni", "Zr", "Zr", "Zr", "Ni", "Ni", "Ni", "Ni", "Ni", "Ni", "Ni", "Ni", "Ni", "Zr", "Zr", "Zr", "Ni", "Ni", "Ni", "Ni", "Ni", "Ni", "Ni", "Ni", "Ni", "Zr", "Zr", "Zr", "Ni", "Ni", "Ni", "Ni", "Ni", "Ni", "Ni", "Ni", "Ni", "Zr", "Zr", "Zr"], "cartesian_positions_angstrom": [[-6.759, 6.46, -15.401], [-1.533, 5.23, -15.007], [-8.022, 11.648, -15.112], [-9.279, 7.188, -15.208], [1.054, 4.573, -15.063], [-9.958, 9.708, -15.112], [-4.157, 5.981, -15.18], [-2.372, 7.792, -15.197], [-0.992, 2.541, -15.027], [-4.783, 8.402, -15.151], [-3.39, 3.151, -14.987], [-7.596, 9.009, -15.086], [2.243, 5.118, -13.236], [-10.062, 8.218, -13.241], [-3.23, 6.904, -13.273], [-2.228, 3.563, -12.765], [-5.51, 7.055, -13.128], [-5.974, 9.607, -13.009], [0.603, 2.853, -12.918], [-4.772, 4.436, -13.097], [0.052, 5.727, -12.817], [-7.373, 5.228, -13.052], [-7.842, 7.585, -13.06], [-8.455, 9.884, -12.747], [-0.182, 0.366, -11.783], [-2.238, 5.591, -11.678], [-2.045, 1.893, -11.125], [-4.483, 6.404, -11.032], [-2.646, 7.927, -10.897], [-9.538, 8.087, -10.715], [-0.128, 4.7, -10.673], [-7.838, 5.967, -10.691], [-7.868, 10.26, -10.423], [0.06, 2.159, -10.143], [-3.876, 3.639, -10.184], [-2.054, 5.842, -9.378], [-5.896, 5.746, -9.213], [-5.881, 9.75, -9.102], [-1.987, 1.945, -8.894], [-9.708, 9.911, -8.788], [-1.956, 7.76, -7.723], [-5.879, 7.744, -7.742], [-2.045, 3.997, -7.664], [-9.747, 7.778, -7.595], [1.947, 3.992, -7.45], [0.045, 0.006, -6.209], [-3.926, 7.825, -6.315], [-7.778, 7.834, -6.25], [-0.085, 3.935, -6.229], [-3.962, 3.925, -6.243], [0.0, 1.96, -4.852], [-7.841, 5.881, -4.852], [-7.841, 9.802, -4.852], [0.0, 5.881, -4.852], [-3.921, 5.881, -4.852], [-5.881, 9.802, -3.465], [-1.96, 5.881, -3.465], [-5.881, 5.881, -3.465], [1.96, 1.96, -3.465], [-1.96, 1.96, -3.465], [-9.802, 7.841, -2.079], [-5.881, 3.921, -2.079], [-5.881, 7.841, -2.079], [1.96, 3.921, -2.079], [-1.96, 3.921, -2.079], [-3.921, 7.841, -0.693], [0.0, 3.921, -0.693], [-3.921, 3.921, -0.693], [-7.841, 7.841, -0.693], [0.0, 0.0, -0.693], [-7.841, 5.881, 0.693], [0.0, 5.881, 0.693], [-3.921, 5.881, 0.693], [-7.841, 9.802, 0.693], [0.0, 1.96, 0.693], [-1.96, 5.881, 2.079], [1.96, 1.96, 2.079], [-1.96, 1.96, 2.079], [-5.881, 5.881, 2.079], [-5.881, 9.802, 2.079], [-5.881, 3.921, 3.465], [1.96, 3.921, 3.465], [-1.96, 3.921, 3.465], [-5.881, 7.841, 3.465], [-9.802, 7.841, 3.465], [0.0, 3.921, 4.852], [-7.841, 7.841, 4.852], [0.0, 0.0, 4.852], [-3.921, 3.921, 4.852], [-3.921, 7.841, 4.852], [0.027, 5.878, 6.254], [-7.853, 9.801, 6.214], [-0.053, 1.964, 6.298], [-3.864, 5.871, 6.274], [-7.854, 5.883, 6.184], [-5.912, 5.831, 7.543], [-5.88, 9.808, 7.566], [1.968, 1.994, 7.622], [-1.865, 5.874, 7.715], [-2.024, 1.967, 7.782], [-5.83, 7.809, 8.846], [-9.876, 7.844, 8.93], [-5.826, 3.96, 9.051], [1.871, 3.863, 9.116], [-1.941, 3.951, 9.202], [-7.778, 8.05, 10.178], [-3.936, 7.202, 10.2], [0.067, 0.644, 10.501], [-4.051, 4.78, 10.595], [-0.034, 3.068, 10.762], [-9.682, 7.479, 11.344], [2.097, 3.607, 11.464], [-2.046, 4.013, 11.586], [-7.676, 9.998, 11.586], [-1.666, 6.376, 11.871], [1.041, 5.796, 11.902], [-7.209, 6.605, 11.992], [-4.186, 8.041, 12.356], [-10.045, 9.255, 12.611], [-4.91, 4.91, 13.464], [-8.145, 8.143, 13.622], [0.456, 3.73, 13.705], [-8.718, 10.58, 13.761], [-1.924, 2.583, 13.86], [-5.735, 7.443, 13.819], [-2.975, 6.955, 13.889], [-0.447, 6.275, 13.936], [-6.111, 10.152, 13.887], [-2.183, 4.799, 13.979], [-0.3, 0.966, 13.988], [-7.477, 5.563, 13.999], [-3.426, 5.434, 15.895], [-6.829, 8.487, 15.848], [1.865, 4.106, 15.893], [-1.589, 7.269, 15.923], [-0.929, 4.768, 15.94], [-6.109, 6.059, 15.91], [-7.507, 11.311, 15.897], [-8.516, 6.766, 15.903], [-0.319, 2.145, 16.0], [-9.44, 9.276, 15.915], [-4.204, 7.997, 16.072], [-2.939, 2.789, 16.163], [-0.65, 6.177, 18.05], [0.716, 0.947, 17.987], [-5.877, 7.497, 18.004], [-1.635, 1.545, 18.039], [-8.237, 8.165, 17.98], [-2.982, 6.81, 18.023], [-2.344, 4.467, 18.036], [2.889, 3.08, 17.998], [-7.578, 5.772, 18.013], [-5.016, 4.927, 18.054], [0.254, 3.621, 18.087], [-6.307, 10.15, 17.984], [-6.216, 6.128, 20.089], [-0.965, 4.796, 20.114], [-7.488, 11.325, 20.091], [-1.606, 7.198, 20.104], [-0.286, 1.953, 20.114], [-6.849, 8.529, 20.078], [-3.36, 5.438, 20.1], [1.892, 4.122, 20.12], [-8.613, 6.761, 20.077], [-2.859, 2.774, 20.09], [-9.408, 9.317, 20.11], [-4.192, 8.023, 20.069], [-0.577, 6.173, 22.161], [0.702, 0.954, 22.207], [-5.841, 7.514, 22.139], [-1.669, 1.586, 22.201], [-8.226, 8.138, 22.171], [-2.988, 6.822, 22.135], [-2.336, 4.411, 22.161], [2.88, 3.123, 22.206], [-7.602, 5.746, 22.143], [-5.011, 4.926, 22.161], [0.238, 3.601, 22.189], [-6.328, 10.164, 22.182], [-6.254, 6.173, 24.178], [-0.929, 4.77, 24.261], [-7.518, 11.342, 24.321], [-1.613, 7.144, 24.179], [-0.288, 1.986, 24.344], [-6.842, 8.534, 24.258], [-3.302, 5.443, 24.184], [1.862, 4.132, 24.338], [-8.616, 6.755, 24.26], [-2.836, 2.756, 24.23], [-9.421, 9.316, 24.254], [-4.199, 8.006, 24.192]]}, "structure_relaxed_in_r2scan": {"lattice_angstrom": [[3.921, 3.921, 0.0], [-11.762, 7.841, 0.0], [1.756, -1.538, 41.475]], "species": ["Zr", "Zr", "Zr", "Ni", "Ni", "Ni", "Ni", "Ni", "Ni", "Ni", "Ni", "Ni", "Si", "Ni", "Si", "Si", "Ni", "Zr", "Zr", "Zr", "Ni", "Ni", "Si", "Ni", "Ni", "Ni", "Ni", "Ge", "Ni", "Zr", "Ge", "Ge", "Ge", "Ge", "Zr", "Si", "Si", "Si", "Si", "Si", "Ge", "Ge", "Ge", "Ge", "Ge", "Si", "Si", "Si", "Si", "Si", "Ge", "Ge", "Ge", "Ge", "Ge", "Si", "Si", "Si", "Si", "Si", "Ge", "Ge", "Ge", "Ge", "Ge", "Si", "Si", "Si", "Si", "Si", "Ge", "Ge", "Ge", "Ge", "Ge", "Si", "Si", "Si", "Si", "Si", "Ge", "Ge", "Ge", "Ge", "Ge", "Si", "Si", "Si", "Si", "Si", "Ge", "Ge", "Ge", "Ge", "Ge", "Si", "Si", "Si", "Si", "Si", "Ge", "Ge", "Ge", "Ge", "Ge", "Si", "Si", "Si", "Si", "Si", "Ni", "Ni", "Ni", "Ge", "Ge", "Ge", "Ge", "Si", "Si", "Zr", "Ni", "Zr", "Ni", "Ni", "Ni", "Ni", "Ni", "Zr", "Si", "Ge", "Ni", "Ni", "Ni", "Ni", "Ni", "Ni", "Ni", "Ni", "Ni", "Ni", "Zr", "Zr", "Zr", "Ni", "Ni", "Ni", "Ni", "Ni", "Ni", "Ni", "Ni", "Ni", "Zr", "Zr", "Zr", "Ni", "Ni", "Ni", "Ni", "Ni", "Ni", "Ni", "Ni", "Ni", "Zr", "Zr", "Zr", "Ni", "Ni", "Ni", "Ni", "Ni", "Ni", "Ni", "Ni", "Ni", "Zr", "Zr", "Zr", "Ni", "Ni", "Ni", "Ni", "Ni", "Ni", "Ni", "Ni", "Ni", "Zr", "Zr", "Zr"], "cartesian_positions_angstrom": [[-6.776, 6.475, -15.392], [-1.544, 5.244, -14.97], [-8.022, 11.662, -15.05], [-9.295, 7.2, -15.224], [1.04, 4.559, -15.07], [-9.953, 9.723, -15.098], [-4.18, 6.001, -15.192], [-2.366, 7.82, -15.199], [-0.979, 2.553, -15.039], [-4.808, 8.429, -15.139], [-3.406, 3.145, -14.984], [-7.559, 9.021, -15.092], [2.211, 5.156, -13.248], [-10.043, 8.229, -13.224], [-3.251, 6.947, -13.293], [-2.262, 3.548, -12.764], [-5.533, 7.081, -13.111], [-5.967, 9.636, -12.99], [0.57, 2.888, -12.888], [-4.775, 4.468, -13.098], [0.027, 5.732, -12.798], [-7.375, 5.268, -13.032], [-7.857, 7.621, -13.076], [-8.429, 9.848, -12.7], [-0.204, 0.345, -11.832], [-2.288, 5.581, -11.697], [-2.067, 1.854, -11.116], [-4.511, 6.429, -11.012], [-2.607, 7.911, -10.936], [-9.562, 8.085, -10.689], [-0.176, 4.711, -10.649], [-7.829, 5.932, -10.675], [-7.894, 10.286, -10.423], [0.062, 2.149, -10.166], [-3.887, 3.653, -10.187], [-2.082, 5.835, -9.412], [-5.924, 5.765, -9.19], [-5.899, 9.702, -9.122], [-1.956, 1.966, -8.897], [-9.721, 9.9, -8.778], [-1.908, 7.737, -7.722], [-5.886, 7.728, -7.712], [-2.034, 4.007, -7.654], [-9.764, 7.754, -7.606], [1.938, 4.006, -7.472], [0.03, 0.002, -6.211], [-3.916, 7.822, -6.309], [-7.8, 7.831, -6.243], [-0.078, 3.934, -6.223], [-3.941, 3.918, -6.224], [0.0, 1.96, -4.852], [-7.841, 5.881, -4.852], [-7.841, 9.802, -4.852], [0.0, 5.881, -4.852], [-3.921, 5.881, -4.852], [-5.881, 9.802, -3.465], [-1.96, 5.881, -3.465], [-5.881, 5.881, -3.465], [1.96, 1.96, -3.465], [-1.96, 1.96, -3.465], [-9.802, 7.841, -2.079], [-5.881, 3.921, -2.079], [-5.881, 7.841, -2.079], [1.96, 3.921, -2.079], [-1.96, 3.921, -2.079], [-3.921, 7.841, -0.693], [0.0, 3.921, -0.693], [-3.921, 3.921, -0.693], [-7.841, 7.841, -0.693], [0.0, 0.0, -0.693], [-7.841, 5.881, 0.693], [0.0, 5.881, 0.693], [-3.921, 5.881, 0.693], [-7.841, 9.802, 0.693], [0.0, 1.96, 0.693], [-1.96, 5.881, 2.079], [1.96, 1.96, 2.079], [-1.96, 1.96, 2.079], [-5.881, 5.881, 2.079], [-5.881, 9.802, 2.079], [-5.881, 3.921, 3.465], [1.96, 3.921, 3.465], [-1.96, 3.921, 3.465], [-5.881, 7.841, 3.465], [-9.802, 7.841, 3.465], [0.0, 3.921, 4.852], [-7.841, 7.841, 4.852], [0.0, 0.0, 4.852], [-3.921, 3.921, 4.852], [-3.921, 7.841, 4.852], [0.03, 5.875, 6.252], [-7.853, 9.799, 6.207], [-0.041, 1.96, 6.296], [-3.864, 5.877, 6.265], [-7.855, 5.887, 6.18], [-5.909, 5.843, 7.526], [-5.885, 9.806, 7.552], [1.98, 1.979, 7.618], [-1.871, 5.901, 7.698], [-2.008, 1.966, 7.774], [-5.831, 7.814, 8.828], [-9.901, 7.832, 8.928], [-5.807, 3.985, 9.044], [1.813, 3.846, 9.108], [-1.934, 3.967, 9.164], [-7.777, 8.015, 10.157], [-3.921, 7.233, 10.174], [0.075, 0.667, 10.511], [-4.066, 4.822, 10.595], [-0.021, 3.077, 10.711], [-9.685, 7.482, 11.345], [2.137, 3.586, 11.462], [-2.05, 4.008, 11.515], [-7.658, 9.951, 11.586], [-1.73, 6.383, 11.839], [1.069, 5.784, 11.913], [-7.218, 6.602, 11.981], [-4.185, 8.065, 12.326], [-10.058, 9.241, 12.627], [-4.892, 4.918, 13.47], [-8.124, 8.128, 13.655], [0.48, 3.729, 13.704], [-8.689, 10.562, 13.728], [-1.917, 2.652, 13.834], [-5.713, 7.443, 13.805], [-3.005, 6.965, 13.88], [-0.452, 6.288, 13.871], [-6.088, 10.155, 13.869], [-2.172, 4.845, 14.004], [-0.36, 0.966, 13.958], [-7.452, 5.553, 13.993], [-3.427, 5.452, 15.902], [-6.824, 8.505, 15.856], [1.85, 4.11, 15.908], [-1.594, 7.27, 15.9], [-0.924, 4.785, 15.937], [-6.108, 6.07, 15.911], [-7.511, 11.298, 15.88], [-8.514, 6.766, 15.91], [-0.344, 2.145, 15.987], [-9.462, 9.273, 15.875], [-4.202, 8.011, 16.062], [-2.951, 2.786, 16.112], [-0.635, 6.179, 18.043], [0.707, 0.949, 17.974], [-5.87, 7.501, 18.009], [-1.652, 1.557, 18.04], [-8.249, 8.175, 17.982], [-2.982, 6.81, 18.013], [-2.35, 4.448, 18.029], [2.874, 3.06, 17.994], [-7.586, 5.765, 18.02], [-5.023, 4.927, 18.021], [0.254, 3.621, 18.052], [-6.314, 10.16, 17.98], [-6.215, 6.128, 20.09], [-0.963, 4.791, 20.117], [-7.503, 11.334, 20.098], [-1.603, 7.2, 20.098], [-0.29, 1.967, 20.121], [-6.849, 8.533, 20.08], [-3.369, 5.433, 20.095], [1.872, 4.122, 20.127], [-8.619, 6.759, 20.085], [-2.861, 2.772, 20.1], [-9.416, 9.317, 20.111], [-4.193, 8.021, 20.073], [-0.574, 6.18, 22.173], [0.708, 0.959, 22.222], [-5.832, 7.517, 22.149], [-1.669, 1.581, 22.219], [-8.22, 8.135, 22.189], [-2.991, 6.825, 22.139], [-2.345, 4.409, 22.172], [2.869, 3.112, 22.218], [-7.602, 5.738, 22.151], [-5.012, 4.925, 22.154], [0.234, 3.6, 22.22], [-6.335, 10.166, 22.182], [-6.251, 6.174, 24.193], [-0.931, 4.776, 24.284], [-7.509, 11.33, 24.339], [-1.617, 7.164, 24.198], [-0.282, 1.998, 24.366], [-6.824, 8.56, 24.286], [-3.32, 5.448, 24.196], [1.85, 4.125, 24.363], [-8.636, 6.746, 24.283], [-2.836, 2.758, 24.264], [-9.416, 9.305, 24.28], [-4.199, 8.008, 24.213]]}}, {"contact_face": "(10-10)", "contact_strains_percent": [5.2, -2.6], "area_angstrom2": 92.2, "formula": "Ge54Ni68Si60Zr26", "electron_barrier_eV": 0.63, "hole_barrier_eV": 0.4, "interface_energy_J_per_m2": 0.44, "rough_electron_barriers_at_the_semiconductors_upper_and_lower_faces_from_the_field_in_its_middle_eV": [0.71, 0.55], "depth_of_the_deepest_atom_whose_bonding_differs_from_the_bulks_angstrom": 4.1, "k_mesh": [6, 2, 1], "largest_force_eV_per_angstrom": 0.105, "relaxation_settled": true, "thickest_mixed_layer_angstrom": 3.2, "contact_atoms": 94, "contact_atoms_over_3.6_angstrom_from_the_semiconductors": 45, "structure_from_the_learned_potential": {"lattice_angstrom": [[3.921, 3.921, 0.0], [-11.762, 11.762, 0.0], [0.422, -2.21, 38.645]], "species": ["Ni", "Ni", "Ni", "Ni", "Ni", "Ni", "Ni", "Ni", "Zr", "Zr", "Ni", "Zr", "Zr", "Ni", "Ni", "Ni", "Si", "Ni", "Ni", "Zr", "Zr", "Ni", "Zr", "Si", "Ni", "Si", "Zr", "Ni", "Ge", "Ge", "Si", "Ni", "Ni", "Si", "Ni", "Ge", "Ni", "Zr", "Ge", "Ge", "Ge", "Ni", "Si", "Si", "Si", "Si", "Si", "Si", "Si", "Ge", "Ge", "Ge", "Ge", "Ge", "Ge", "Si", "Si", "Si", "Si", "Si", "Si", "Ge", "Ge", "Ge", "Ge", "Ge", "Ge", "Si", "Si", "Si", "Si", "Si", "Si", "Ge", "Ge", "Ge", "Ge", "Ge", "Ge", "Si", "Si", "Si", "Si", "Si", "Si", "Ge", "Ge", "Ge", "Ge", "Ge", "Ge", "Si", "Si", "Si", "Si", "Si", "Si", "Ge", "Ge", "Ge", "Ge", "Ge", "Ge", "Si", "Si", "Si", "Si", "Si", "Si", "Ge", "Ge", "Ge", "Ge", "Ge", "Ge", "Si", "Si", "Si", "Si", "Si", "Si", "Ge", "Ge", "Ge", "Ge", "Ge", "Ge", "Si", "Si", "Si", "Si", "Si", "Ge", "Si", "Zr", "Ge", "Ge", "Ni", "Ge", "Si", "Ni", "Ge", "Ni", "Si", "Ni", "Ni", "Ni", "Si", "Ge", "Ni", "Si", "Ni", "Si", "Si", "Zr", "Zr", "Zr", "Zr", "Ni", "Ni", "Ni", "Ni", "Zr", "Zr", "Zr", "Ni", "Zr", "Ni", "Ni", "Ni", "Ni", "Ni", "Ni", "Ni", "Ni", "Ni", "Ni", "Ni", "Ni", "Ni", "Ni", "Ni", "Ni", "Ni", "Ni", "Ni", "Ni", "Ni", "Zr", "Zr", "Zr", "Zr", "Zr", "Zr", "Zr", "Zr", "Ni", "Ni", "Ni", "Ni", "Ni", "Ni", "Ni", "Ni", "Ni", "Ni", "Ni", "Ni"], "cartesian_positions_angstrom": [[-8.522, 10.836, -15.635], [-1.036, 6.763, -15.644], [-5.56, 7.908, -15.589], [-2.734, 5.071, -15.611], [-6.84, 12.522, -15.551], [-3.902, 9.617, -15.476], [0.19, 2.03, -15.386], [2.006, 3.825, -15.366], [-2.452, 2.604, -14.966], [-10.948, 11.064, -14.858], [-0.493, 4.549, -15.042], [-8.044, 8.286, -14.91], [-5.232, 5.332, -14.835], [-6.226, 10.226, -14.954], [-9.228, 13.162, -14.766], [-3.292, 7.283, -14.73], [-0.828, 0.916, -13.47], [-5.98, 13.141, -13.231], [-0.577, 6.48, -13.18], [-8.125, 11.407, -13.088], [0.532, 3.578, -13.08], [-3.348, 10.065, -12.88], [-5.219, 7.934, -12.906], [-5.48, 10.815, -12.979], [-8.56, 14.376, -12.739], [-2.398, 7.854, -12.698], [-2.687, 5.141, -12.618], [-10.569, 12.742, -12.368], [-2.361, 2.369, -12.215], [-7.906, 8.56, -11.941], [-10.509, 10.615, -11.522], [-5.437, 5.531, -11.382], [-6.091, 9.789, -11.151], [-0.468, 7.467, -11.045], [-6.325, 12.288, -10.9], [-8.659, 13.05, -10.798], [-0.08, 5.257, -10.685], [2.821, 4.33, -10.549], [-3.854, 9.307, -10.479], [0.268, 2.806, -10.468], [-3.784, 6.806, -10.451], [-2.003, 3.524, -10.198], [-7.821, 10.652, -10.157], [-1.812, 5.824, -9.343], [-9.756, 9.856, -9.167], [-5.779, 5.844, -9.11], [-5.809, 9.849, -8.935], [1.15, 5.779, -8.853], [1.81, 1.935, -8.891], [-2.074, 3.921, -7.706], [-1.904, 7.767, -7.72], [-5.796, 11.842, -7.625], [-5.891, 7.804, -7.657], [2.012, 3.921, -7.566], [-9.857, 11.7, -7.585], [-7.797, 7.85, -6.213], [-7.813, 11.77, -6.272], [-0.035, 7.854, -6.243], [-3.887, 7.825, -6.298], [0.005, 0.007, -6.172], [-0.063, 3.906, -6.309], [-7.841, 9.802, -4.852], [-7.841, 13.722, -4.852], [-3.921, 5.881, -4.852], [-3.921, 9.802, -4.852], [0.0, 1.96, -4.852], [0.0, 5.881, -4.852], [-5.881, 5.881, -3.465], [-5.881, 9.802, -3.465], [1.96, 5.881, -3.465], [-1.96, 5.881, -3.465], [-9.802, 9.802, -3.465], [1.96, 1.96, -3.465], [-5.881, 7.841, -2.079], [-5.881, 11.762, -2.079], [-1.96, 3.921, -2.079], [-1.96, 7.841, -2.079], [-9.802, 11.762, -2.079], [1.96, 3.921, -2.079], [0.0, 7.841, -0.693], [-3.921, 7.841, -0.693], [0.0, 0.0, -0.693], [0.0, 3.921, -0.693], [-3.921, 11.762, -0.693], [-7.841, 11.762, -0.693], [-3.921, 5.881, 0.693], [-3.921, 9.802, 0.693], [0.0, 1.96, 0.693], [0.0, 5.881, 0.693], [-7.841, 9.802, 0.693], [-7.841, 13.722, 0.693], [1.96, 5.881, 2.079], [-1.96, 5.881, 2.079], [-9.802, 9.802, 2.079], [1.96, 1.96, 2.079], [-5.881, 5.881, 2.079], [-5.881, 9.802, 2.079], [-1.96, 3.921, 3.465], [-1.96, 7.841, 3.465], [-9.802, 11.762, 3.465], [1.96, 3.921, 3.465], [-5.881, 7.841, 3.465], [-5.881, 11.762, 3.465], [0.0, 0.0, 4.852], [0.0, 3.921, 4.852], [-3.921, 11.762, 4.852], [-7.841, 11.762, 4.852], [0.0, 7.841, 4.852], [-3.921, 7.841, 4.852], [0.063, 1.962, 6.258], [0.039, 5.886, 6.266], [-7.888, 9.813, 6.246], [-7.856, 13.72, 6.241], [-3.921, 5.87, 6.258], [-3.931, 9.792, 6.203], [-5.889, 9.878, 7.575], [-2.012, 9.78, 7.626], [-1.942, 5.817, 7.644], [-1.877, 2.03, 7.65], [-5.944, 13.701, 7.671], [-9.751, 13.688, 7.718], [-6.162, 7.91, 8.843], [-2.113, 7.787, 8.98], [2.136, 3.979, 8.993], [-9.713, 11.684, 9.117], [-1.889, 3.93, 9.134], [-6.006, 11.752, 9.121], [-4.221, 7.658, 10.087], [-7.968, 8.612, 10.322], [-7.746, 15.602, 10.501], [0.354, 4.202, 10.535], [-7.882, 11.063, 10.656], [-0.91, 7.422, 11.095], [-4.088, 5.764, 11.388], [-2.009, 3.983, 11.831], [0.725, 2.164, 11.816], [-7.859, 13.484, 11.822], [-5.736, 12.257, 12.138], [-7.233, 7.268, 12.161], [2.336, 5.216, 12.311], [0.157, 5.717, 12.273], [-4.26, 8.495, 12.321], [-2.09, 9.129, 12.528], [-9.436, 10.733, 12.625], [-2.387, 6.508, 12.698], [-11.586, 11.729, 12.828], [-9.581, 13.021, 13.478], [-4.479, 6.299, 13.763], [-6.307, 10.62, 13.829], [-5.924, 8.243, 13.941], [-8.31, 8.629, 14.048], [-0.264, 2.291, 14.057], [-0.571, 4.696, 14.16], [-2.584, 2.627, 14.204], [-7.124, 13.232, 14.642], [-1.183, 7.532, 14.712], [2.052, 3.756, 14.713], [-3.601, 9.872, 14.8], [-8.623, 10.883, 14.731], [-2.756, 5.033, 14.777], [-5.259, 11.558, 16.134], [0.522, 5.577, 16.183], [-10.31, 12.497, 16.137], [-4.388, 6.686, 16.416], [-7.075, 9.438, 16.361], [-8.279, 14.412, 16.556], [-1.299, 3.504, 16.479], [-2.382, 8.584, 16.644], [-9.784, 9.981, 16.972], [-7.706, 12.04, 16.981], [-1.796, 6.185, 17.031], [-3.913, 4.07, 17.053], [2.871, 4.934, 17.125], [-4.65, 9.224, 17.203], [1.196, 3.245, 17.183], [-2.989, 10.886, 17.215], [-9.17, 13.486, 18.55], [-0.286, 4.746, 18.481], [-3.286, 7.649, 18.624], [-6.163, 10.692, 18.437], [-11.258, 11.411, 18.537], [-2.512, 2.515, 18.479], [-5.368, 5.572, 18.632], [-8.384, 8.474, 18.447], [2.051, 4.109, 19.292], [-0.91, 7.094, 19.142], [-3.84, 10.056, 19.328], [-6.794, 12.987, 19.09], [0.072, 2.148, 19.299], [-2.838, 5.103, 19.267], [-5.824, 8.132, 19.314], [-8.74, 11.004, 19.278], [-8.21, 14.365, 20.924], [0.512, 5.652, 20.853], [-2.347, 8.498, 20.931], [-5.381, 11.523, 20.848], [-10.211, 12.454, 21.067], [-1.405, 3.651, 20.899], [-4.324, 6.603, 20.942], [-7.29, 9.541, 20.94], [-0.818, 1.274, 21.584], [-3.732, 4.264, 21.649], [-6.684, 7.158, 21.579], [-9.619, 10.132, 21.696], [0.984, 3.069, 21.581], [-2.044, 5.985, 21.689], [-4.902, 8.951, 21.635], [-7.91, 11.833, 21.744]]}, "structure_relaxed_in_r2scan": {"lattice_angstrom": [[3.921, 3.921, 0.0], [-11.762, 11.762, 0.0], [0.428, -2.196, 38.599]], "species": ["Ni", "Ni", "Ni", "Ni", "Ni", "Ni", "Ni", "Ni", "Zr", "Zr", "Ni", "Zr", "Zr", "Ni", "Ni", "Ni", "Si", "Ni", "Ni", "Zr", "Zr", "Ni", "Zr", "Si", "Ni", "Si", "Zr", "Ni", "Ge", "Ge", "Si", "Ni", "Ni", "Si", "Ni", "Ge", "Ni", "Zr", "Ge", "Ge", "Ge", "Ni", "Si", "Si", "Si", "Si", "Si", "Si", "Si", "Ge", "Ge", "Ge", "Ge", "Ge", "Ge", "Si", "Si", "Si", "Si", "Si", "Si", "Ge", "Ge", "Ge", "Ge", "Ge", "Ge", "Si", "Si", "Si", "Si", "Si", "Si", "Ge", "Ge", "Ge", "Ge", "Ge", "Ge", "Si", "Si", "Si", "Si", "Si", "Si", "Ge", "Ge", "Ge", "Ge", "Ge", "Ge", "Si", "Si", "Si", "Si", "Si", "Si", "Ge", "Ge", "Ge", "Ge", "Ge", "Ge", "Si", "Si", "Si", "Si", "Si", "Si", "Ge", "Ge", "Ge", "Ge", "Ge", "Ge", "Si", "Si", "Si", "Si", "Si", "Si", "Ge", "Ge", "Ge", "Ge", "Ge", "Ge", "Si", "Si", "Si", "Si", "Si", "Ge", "Si", "Zr", "Ge", "Ge", "Ni", "Ge", "Si", "Ni", "Ge", "Ni", "Si", "Ni", "Ni", "Ni", "Si", "Ge", "Ni", "Si", "Ni", "Si", "Si", "Zr", "Zr", "Zr", "Zr", "Ni", "Ni", "Ni", "Ni", "Zr", "Zr", "Zr", "Ni", "Zr", "Ni", "Ni", "Ni", "Ni", "Ni", "Ni", "Ni", "Ni", "Ni", "Ni", "Ni", "Ni", "Ni", "Ni", "Ni", "Ni", "Ni", "Ni", "Ni", "Ni", "Ni", "Zr", "Zr", "Zr", "Zr", "Zr", "Zr", "Zr", "Zr", "Ni", "Ni", "Ni", "Ni", "Ni", "Ni", "Ni", "Ni", "Ni", "Ni", "Ni", "Ni"], "cartesian_positions_angstrom": [[-8.54, 10.828, -15.618], [-1.036, 6.733, -15.624], [-5.559, 7.9, -15.559], [-2.731, 5.041, -15.572], [-6.833, 12.512, -15.542], [-3.902, 9.61, -15.441], [0.187, 1.995, -15.384], [2.018, 3.796, -15.38], [-2.445, 2.576, -14.93], [-10.985, 11.074, -14.87], [-0.484, 4.506, -15.044], [-8.041, 8.27, -14.894], [-5.259, 5.304, -14.821], [-6.237, 10.224, -14.945], [-9.242, 13.144, -14.784], [-3.288, 7.251, -14.701], [-0.838, 0.924, -13.427], [-6.0, 13.168, -13.228], [-0.612, 6.474, -13.16], [-8.178, 11.442, -13.085], [0.507, 3.59, -13.076], [-3.426, 10.056, -12.785], [-5.252, 7.935, -12.923], [-5.532, 10.855, -12.976], [-8.605, 14.396, -12.768], [-2.445, 7.832, -12.651], [-2.695, 5.135, -12.607], [-10.581, 12.836, -12.295], [-2.391, 2.345, -12.201], [-7.9, 8.57, -11.92], [-10.568, 10.669, -11.529], [-5.445, 5.492, -11.374], [-6.034, 9.796, -11.141], [-0.49, 7.438, -11.039], [-6.326, 12.336, -10.928], [-8.636, 13.068, -10.802], [-0.082, 5.199, -10.695], [2.794, 4.285, -10.522], [-3.832, 9.244, -10.456], [0.26, 2.738, -10.461], [-3.783, 6.782, -10.483], [-2.012, 3.534, -10.198], [-7.745, 10.684, -10.104], [-1.796, 5.837, -9.336], [-9.707, 9.853, -9.185], [-5.784, 5.836, -9.092], [-5.789, 9.862, -8.897], [1.121, 5.785, -8.861], [1.849, 1.973, -8.88], [-2.071, 3.908, -7.714], [-1.907, 7.763, -7.704], [-5.77, 11.861, -7.608], [-5.877, 7.804, -7.658], [2.031, 3.965, -7.557], [-9.859, 11.697, -7.603], [-7.783, 7.851, -6.198], [-7.815, 11.773, -6.273], [-0.026, 7.852, -6.236], [-3.89, 7.82, -6.287], [0.02, 0.011, -6.165], [-0.05, 3.9, -6.31], [-7.841, 9.802, -4.852], [-7.841, 13.722, -4.852], [-3.921, 5.881, -4.852], [-3.921, 9.802, -4.852], [0.0, 1.96, -4.852], [0.0, 5.881, -4.852], [-5.881, 5.881, -3.465], [-5.881, 9.802, -3.465], [1.96, 5.881, -3.465], [-1.96, 5.881, -3.465], [-9.802, 9.802, -3.465], [1.96, 1.96, -3.465], [-5.881, 7.841, -2.079], [-5.881, 11.762, -2.079], [-1.96, 3.921, -2.079], [-1.96, 7.841, -2.079], [-9.802, 11.762, -2.079], [1.96, 3.921, -2.079], [0.0, 7.841, -0.693], [-3.921, 7.841, -0.693], [0.0, 0.0, -0.693], [0.0, 3.921, -0.693], [-3.921, 11.762, -0.693], [-7.841, 11.762, -0.693], [-3.921, 5.881, 0.693], [-3.921, 9.802, 0.693], [0.0, 1.96, 0.693], [0.0, 5.881, 0.693], [-7.841, 9.802, 0.693], [-7.841, 13.722, 0.693], [1.96, 5.881, 2.079], [-1.96, 5.881, 2.079], [-9.802, 9.802, 2.079], [1.96, 1.96, 2.079], [-5.881, 5.881, 2.079], [-5.881, 9.802, 2.079], [-1.96, 3.921, 3.465], [-1.96, 7.841, 3.465], [-9.802, 11.762, 3.465], [1.96, 3.921, 3.465], [-5.881, 7.841, 3.465], [-5.881, 11.762, 3.465], [0.0, 0.0, 4.852], [0.0, 3.921, 4.852], [-3.921, 11.762, 4.852], [-7.841, 11.762, 4.852], [0.0, 7.841, 4.852], [-3.921, 7.841, 4.852], [0.044, 1.961, 6.247], [0.034, 5.89, 6.256], [-7.904, 9.809, 6.244], [-7.877, 13.718, 6.228], [-3.927, 5.87, 6.254], [-3.936, 9.792, 6.202], [-5.907, 9.867, 7.562], [-2.016, 9.77, 7.616], [-1.944, 5.836, 7.629], [-1.888, 2.026, 7.644], [-5.973, 13.685, 7.65], [-9.776, 13.695, 7.692], [-6.17, 7.896, 8.818], [-2.106, 7.788, 8.984], [2.11, 3.974, 8.986], [-9.76, 11.685, 9.064], [-1.872, 3.944, 9.118], [-6.044, 11.73, 9.132], [-4.229, 7.651, 10.06], [-7.976, 8.6, 10.279], [-7.77, 15.563, 10.487], [0.364, 4.197, 10.566], [-7.977, 11.004, 10.575], [-0.941, 7.442, 11.134], [-4.13, 5.772, 11.38], [-2.026, 4.056, 11.811], [0.802, 2.195, 11.848], [-7.803, 13.479, 11.836], [-5.637, 12.307, 12.211], [-7.218, 7.322, 12.178], [2.367, 5.299, 12.283], [0.164, 5.732, 12.294], [-4.299, 8.484, 12.296], [-2.153, 9.177, 12.488], [-9.391, 10.798, 12.61], [-2.464, 6.588, 12.706], [-11.555, 11.803, 12.768], [-9.573, 13.011, 13.503], [-4.526, 6.302, 13.769], [-6.263, 10.664, 13.896], [-5.911, 8.288, 13.955], [-8.277, 8.635, 14.11], [-0.226, 2.318, 14.063], [-0.568, 4.683, 14.169], [-2.554, 2.637, 14.204], [-7.089, 13.287, 14.626], [-1.165, 7.483, 14.721], [2.082, 3.78, 14.694], [-3.569, 9.862, 14.792], [-8.581, 10.907, 14.725], [-2.776, 5.019, 14.771], [-5.247, 11.547, 16.161], [0.518, 5.575, 16.177], [-10.29, 12.495, 16.116], [-4.386, 6.681, 16.407], [-7.055, 9.424, 16.4], [-8.259, 14.428, 16.543], [-1.311, 3.517, 16.498], [-2.37, 8.574, 16.63], [-9.753, 9.98, 16.98], [-7.677, 12.048, 16.976], [-1.801, 6.178, 17.044], [-3.902, 4.061, 17.06], [2.875, 4.937, 17.117], [-4.624, 9.209, 17.219], [1.206, 3.247, 17.162], [-2.974, 10.866, 17.235], [-9.157, 13.487, 18.53], [-0.274, 4.736, 18.486], [-3.254, 7.64, 18.626], [-6.147, 10.679, 18.459], [-11.246, 11.41, 18.534], [-2.502, 2.502, 18.494], [-5.356, 5.548, 18.635], [-8.362, 8.466, 18.471], [2.052, 4.106, 19.279], [-0.893, 7.079, 19.151], [-3.819, 10.041, 19.336], [-6.776, 12.979, 19.097], [0.083, 2.142, 19.267], [-2.831, 5.094, 19.253], [-5.786, 8.103, 19.293], [-8.729, 11.011, 19.241], [-8.225, 14.374, 20.908], [0.517, 5.641, 20.864], [-2.34, 8.496, 20.941], [-5.358, 11.501, 20.847], [-10.211, 12.452, 21.023], [-1.394, 3.635, 20.876], [-4.317, 6.596, 20.928], [-7.274, 9.53, 20.897], [-0.824, 1.266, 21.547], [-3.726, 4.256, 21.644], [-6.672, 7.157, 21.562], [-9.622, 10.125, 21.637], [0.99, 3.076, 21.542], [-2.036, 5.978, 21.661], [-4.892, 8.948, 21.598], [-7.911, 11.827, 21.687]]}}, {"contact_face": "(10-10)", "contact_strains_percent": [5.8, -3.0], "area_angstrom2": 92.2, "formula": "Ge54Ni69Si59Zr27", "electron_barrier_eV": 0.49, "hole_barrier_eV": 0.54, "interface_energy_J_per_m2": 0.34, "rough_electron_barriers_at_the_semiconductors_upper_and_lower_faces_from_the_field_in_its_middle_eV": [0.31, 0.67], "k_mesh": [4, 4, 1], "largest_force_eV_per_angstrom": 0.1, "relaxation_settled": true, "thickest_mixed_layer_angstrom": 3.9, "contact_atoms": 96, "contact_atoms_over_3.6_angstrom_from_the_semiconductors": 45, "structure_from_the_learned_potential": {"lattice_angstrom": [[3.921, 7.841, 0.0], [-7.841, 7.841, 0.0], [0.636, -0.017, 38.85]], "species": ["Ni", "Ni", "Ni", "Ni", "Ni", "Ni", "Ni", "Ni", "Ni", "Ni", "Zr", "Zr", "Zr", "Ni", "Ni", "Zr", "Ni", "Zr", "Zr", "Zr", "Ni", "Ni", "Ni", "Si", "Si", "Si", "Ni", "Ni", "Ni", "Si", "Ni", "Zr", "Si", "Ni", "Ge", "Ni", "Ni", "Ni", "Ge", "Ge", "Ge", "Zr", "Ge", "Ge", "Si", "Si", "Si", "Si", "Si", "Si", "Ge", "Ge", "Ge", "Ge", "Ge", "Ge", "Si", "Si", "Si", "Si", "Si", "Si", "Ge", "Ge", "Ge", "Ge", "Ge", "Ge", "Si", "Si", "Si", "Si", "Si", "Si", "Ge", "Ge", "Ge", "Ge", "Ge", "Ge", "Si", "Si", "Si", "Si", "Si", "Si", "Ge", "Ge", "Ge", "Ge", "Ge", "Ge", "Si", "Si", "Si", "Si", "Si", "Si", "Ge", "Ge", "Ge", "Ge", "Ge", "Ge", "Si", "Si", "Si", "Si", "Si", "Si", "Ge", "Ge", "Ge", "Ge", "Ge", "Ge", "Si", "Si", "Si", "Si", "Si", "Si", "Ge", "Ge", "Ge", "Ge", "Ge", "Ge", "Si", "Si", "Si", "Si", "Si", "Si", "Zr", "Ge", "Zr", "Ge", "Ge", "Ge", "Ge", "Ni", "Ni", "Si", "Ni", "Ge", "Si", "Ni", "Ni", "Ni", "Ni", "Si", "Si", "Ni", "Ni", "Si", "Zr", "Zr", "Zr", "Zr", "Si", "Ni", "Zr", "Ni", "Zr", "Zr", "Zr", "Ni", "Ni", "Ni", "Ni", "Ni", "Ni", "Ni", "Ni", "Ni", "Ni", "Ni", "Ni", "Ni", "Ni", "Ni", "Ni", "Ni", "Ni", "Ni", "Ni", "Ni", "Ni", "Zr", "Zr", "Zr", "Zr", "Zr", "Zr", "Zr", "Zr", "Ni", "Ni", "Ni", "Ni", "Ni", "Ni", "Ni", "Ni", "Ni", "Ni", "Ni", "Ni"], "cartesian_positions_angstrom": [[2.522, 5.694, -15.95], [-0.233, 6.809, -15.933], [-5.058, 8.778, -15.872], [-2.108, 2.873, -15.819], [-0.518, 11.652, -15.782], [-2.474, 7.65, -15.805], [0.434, 1.818, -15.756], [-3.062, 12.7, -15.787], [-0.36, 9.17, -15.348], [-7.247, 7.254, -15.233], [0.249, 4.426, -15.085], [-2.791, 10.175, -15.065], [1.999, 8.098, -15.073], [-5.2, 11.216, -15.042], [-2.337, 5.269, -14.956], [-4.82, 6.344, -14.826], [-5.901, 9.29, -13.731], [0.591, 10.696, -13.57], [-4.358, 13.274, -13.489], [-1.063, 7.422, -13.466], [-3.56, 8.254, -13.425], [-1.832, 12.057, -13.394], [-0.597, 2.438, -13.349], [-7.668, 8.112, -13.206], [-1.383, 4.644, -12.867], [1.608, 3.447, -12.747], [0.776, 5.669, -12.628], [-3.521, 5.626, -12.593], [-4.021, 10.567, -12.555], [-1.849, 9.88, -12.495], [1.917, 8.14, -12.391], [-5.394, 8.319, -11.451], [-0.669, 11.853, -11.393], [-2.213, 13.523, -11.341], [-1.558, 2.273, -11.185], [-1.458, 5.982, -11.107], [-2.516, 8.356, -11.02], [-0.076, 9.657, -10.808], [-4.234, 12.343, -10.842], [-4.085, 15.114, -10.836], [0.429, 7.236, -10.816], [0.438, 4.171, -10.363], [-3.68, 6.336, -10.307], [-3.798, 10.082, -10.003], [2.11, 6.06, -9.242], [-6.02, 9.803, -9.077], [-5.761, 5.853, -9.119], [-1.564, 9.684, -9.076], [1.364, 9.814, -8.977], [-1.698, 5.81, -8.912], [-1.884, 11.715, -7.7], [1.902, 3.984, -7.674], [-5.908, 7.825, -7.665], [1.96, 7.87, -7.652], [-2.03, 3.876, -7.587], [-1.869, 7.81, -7.574], [-0.008, 0.013, -6.255], [-0.023, 3.902, -6.24], [0.05, 7.831, -6.2], [-3.956, 3.936, -6.195], [-3.911, 7.844, -6.276], [-3.9, 11.768, -6.322], [0.0, 1.96, -4.852], [0.0, 5.881, -4.852], [0.0, 9.802, -4.852], [-3.921, 5.881, -4.852], [-3.921, 9.802, -4.852], [-3.921, 13.722, -4.852], [-1.96, 13.722, -3.465], [-5.881, 9.802, -3.465], [1.96, 5.881, -3.465], [1.96, 9.802, -3.465], [-1.96, 5.881, -3.465], [-1.96, 9.802, -3.465], [-5.881, 7.841, -2.079], [1.96, 3.921, -2.079], [1.96, 7.841, -2.079], [-1.96, 3.921, -2.079], [-1.96, 7.841, -2.079], [-1.96, 11.762, -2.079], [-3.921, 3.921, -0.693], [-3.921, 7.841, -0.693], [-3.921, 11.762, -0.693], [0.0, 0.0, -0.693], [0.0, 3.921, -0.693], [0.0, 7.841, -0.693], [-3.921, 5.881, 0.693], [-3.921, 9.802, 0.693], [-3.921, 13.722, 0.693], [0.0, 1.96, 0.693], [0.0, 5.881, 0.693], [0.0, 9.802, 0.693], [1.96, 9.802, 2.079], [-1.96, 5.881, 2.079], [-1.96, 9.802, 2.079], [-5.881, 5.881, 2.079], [-5.881, 9.802, 2.079], [1.96, 5.881, 2.079], [-1.96, 3.921, 3.465], [-1.96, 7.841, 3.465], [-1.96, 11.762, 3.465], [-5.881, 7.841, 3.465], [1.96, 3.921, 3.465], [1.96, 7.841, 3.465], [0.0, 0.0, 4.852], [0.0, 3.921, 4.852], [0.0, 7.841, 4.852], [-3.921, 3.921, 4.852], [-3.921, 7.841, 4.852], [-3.921, 11.762, 4.852], [-0.009, 1.965, 6.222], [-0.021, 5.865, 6.245], [-0.021, 9.799, 6.236], [-3.912, 5.882, 6.271], [-3.892, 9.808, 6.242], [-3.908, 13.719, 6.257], [-1.97, 1.96, 7.592], [-5.88, 9.854, 7.584], [1.946, 5.856, 7.621], [-1.956, 9.758, 7.671], [-5.878, 5.917, 7.681], [-1.949, 5.804, 7.686], [1.867, 7.831, 8.941], [-1.9, 11.758, 9.015], [-1.986, 7.763, 9.07], [-5.963, 7.947, 9.017], [-1.86, 3.816, 9.078], [1.921, 3.929, 9.07], [-3.851, 3.847, 10.396], [-3.831, 11.716, 10.465], [0.0, 7.744, 10.511], [-3.94, 7.781, 10.538], [-0.247, 0.238, 10.512], [-0.056, 3.688, 10.767], [-5.728, 9.808, 11.215], [-3.01, 13.858, 11.322], [2.036, 5.79, 11.485], [-0.76, 5.789, 11.972], [-0.487, 9.909, 11.929], [-3.036, 9.661, 11.958], [-3.345, 5.531, 12.058], [-0.469, 1.867, 12.089], [-5.109, 7.087, 12.345], [1.592, 8.324, 12.35], [-4.028, 11.776, 12.894], [-6.665, 8.583, 13.478], [-1.884, 2.842, 13.526], [-3.374, 14.212, 13.581], [-4.536, 9.348, 13.76], [0.062, 11.671, 13.785], [0.558, 6.532, 13.844], [-1.536, 7.535, 13.803], [-1.943, 12.602, 13.811], [-1.685, 5.195, 14.293], [0.288, 9.109, 14.081], [2.53, 5.515, 14.194], [0.609, 3.573, 14.246], [-2.094, 10.062, 14.666], [-4.005, 6.558, 14.745], [2.771, 8.229, 14.859], [-4.603, 11.147, 15.121], [-1.11, 12.191, 16.182], [-2.625, 3.29, 16.167], [1.745, 6.179, 16.288], [-5.774, 8.969, 16.278], [-3.387, 13.397, 16.243], [-0.645, 7.246, 16.294], [-3.123, 8.31, 16.421], [-0.223, 2.302, 16.478], [-5.948, 11.618, 16.913], [-0.37, 4.707, 16.916], [-3.32, 10.734, 16.996], [-2.882, 5.811, 17.027], [-1.041, 9.799, 17.059], [1.565, 8.643, 17.132], [-5.097, 6.664, 17.159], [3.777, 7.807, 17.231], [-4.299, 8.676, 18.494], [-2.275, 12.563, 18.418], [0.601, 6.669, 18.437], [-1.382, 2.77, 18.498], [0.967, 1.871, 18.524], [2.896, 5.779, 18.418], [-1.979, 7.779, 18.478], [-0.001, 11.722, 18.393], [-2.198, 10.193, 19.166], [-4.053, 6.247, 19.244], [2.707, 8.202, 19.299], [0.779, 4.274, 19.064], [-4.629, 11.155, 19.253], [-6.545, 7.206, 19.318], [0.263, 9.221, 19.263], [-1.648, 5.249, 19.276], [-3.141, 8.209, 20.815], [-1.146, 12.143, 20.787], [1.736, 6.178, 20.748], [-0.171, 2.374, 20.826], [-5.606, 9.182, 20.912], [-3.584, 13.095, 20.831], [-0.716, 7.225, 20.833], [-2.646, 3.324, 20.928], [-3.433, 10.733, 21.609], [-5.375, 6.78, 21.626], [1.478, 8.725, 21.514], [-0.59, 4.85, 21.671], [-0.9, 9.646, 21.527], [-2.852, 5.717, 21.713], [-3.839, 15.517, 21.554], [-5.708, 11.553, 21.635]]}, "structure_relaxed_in_r2scan": {"lattice_angstrom": [[3.921, 7.841, 0.0], [-7.841, 7.841, 0.0], [0.66, 0.02, 38.785]], "species": ["Ni", "Ni", "Ni", "Ni", "Ni", "Ni", "Ni", "Ni", "Ni", "Ni", "Zr", "Zr", "Zr", "Ni", "Ni", "Zr", "Ni", "Zr", "Zr", "Zr", "Ni", "Ni", "Ni", "Si", "Si", "Si", "Ni", "Ni", "Ni", "Si", "Ni", "Zr", "Si", "Ni", "Ge", "Ni", "Ni", "Ni", "Ge", "Ge", "Ge", "Zr", "Ge", "Ge", "Si", "Si", "Si", "Si", "Si", "Si", "Ge", "Ge", "Ge", "Ge", "Ge", "Ge", "Si", "Si", "Si", "Si", "Si", "Si", "Ge", "Ge", "Ge", "Ge", "Ge", "Ge", "Si", "Si", "Si", "Si", "Si", "Si", "Ge", "Ge", "Ge", "Ge", "Ge", "Ge", "Si", "Si", "Si", "Si", "Si", "Si", "Ge", "Ge", "Ge", "Ge", "Ge", "Ge", "Si", "Si", "Si", "Si", "Si", "Si", "Ge", "Ge", "Ge", "Ge", "Ge", "Ge", "Si", "Si", "Si", "Si", "Si", "Si", "Ge", "Ge", "Ge", "Ge", "Ge", "Ge", "Si", "Si", "Si", "Si", "Si", "Si", "Ge", "Ge", "Ge", "Ge", "Ge", "Ge", "Si", "Si", "Si", "Si", "Si", "Si", "Zr", "Ge", "Zr", "Ge", "Ge", "Ge", "Ge", "Ni", "Ni", "Si", "Ni", "Ge", "Si", "Ni", "Ni", "Ni", "Ni", "Si", "Si", "Ni", "Ni", "Si", "Zr", "Zr", "Zr", "Zr", "Si", "Ni", "Zr", "Ni", "Zr", "Zr", "Zr", "Ni", "Ni", "Ni", "Ni", "Ni", "Ni", "Ni", "Ni", "Ni", "Ni", "Ni", "Ni", "Ni", "Ni", "Ni", "Ni", "Ni", "Ni", "Ni", "Ni", "Ni", "Ni", "Zr", "Zr", "Zr", "Zr", "Zr", "Zr", "Zr", "Zr", "Ni", "Ni", "Ni", "Ni", "Ni", "Ni", "Ni", "Ni", "Ni", "Ni", "Ni", "Ni"], "cartesian_positions_angstrom": [[2.478, 5.638, -15.928], [-0.265, 6.759, -15.913], [-5.081, 8.726, -15.867], [-2.132, 2.8, -15.814], [-0.55, 11.587, -15.763], [-2.528, 7.58, -15.783], [0.385, 1.73, -15.74], [-3.09, 12.641, -15.754], [-0.422, 9.095, -15.271], [-7.286, 7.167, -15.226], [0.193, 4.342, -15.072], [-2.84, 10.121, -15.077], [1.986, 8.042, -15.029], [-5.219, 11.179, -15.03], [-2.374, 5.187, -14.95], [-4.865, 6.292, -14.825], [-5.918, 9.257, -13.762], [0.632, 10.635, -13.576], [-4.403, 13.217, -13.481], [-1.132, 7.311, -13.472], [-3.599, 8.224, -13.403], [-1.843, 12.018, -13.404], [-0.584, 2.345, -13.331], [-7.638, 8.044, -13.2], [-1.367, 4.588, -12.828], [1.609, 3.376, -12.753], [0.767, 5.647, -12.668], [-3.522, 5.51, -12.639], [-3.972, 10.515, -12.525], [-1.778, 9.834, -12.596], [1.978, 8.076, -12.322], [-5.481, 8.496, -11.396], [-0.683, 11.778, -11.432], [-2.147, 13.491, -11.27], [-1.612, 2.331, -11.216], [-1.498, 5.986, -11.104], [-2.574, 8.483, -11.06], [-0.072, 9.631, -10.766], [-4.196, 12.345, -10.84], [-3.988, 15.075, -10.82], [0.427, 7.178, -10.816], [0.541, 4.176, -10.401], [-3.732, 6.464, -10.455], [-3.81, 10.136, -9.922], [2.139, 6.127, -9.267], [-6.031, 9.845, -9.011], [-5.702, 5.872, -9.083], [-1.564, 9.685, -9.057], [1.407, 9.843, -8.979], [-1.851, 5.828, -8.935], [-1.876, 11.722, -7.687], [1.901, 4.051, -7.659], [-5.888, 7.84, -7.652], [1.982, 7.9, -7.648], [-2.029, 3.893, -7.584], [-1.888, 7.808, -7.582], [0.007, 0.016, -6.242], [-0.028, 3.914, -6.233], [0.044, 7.831, -6.21], [-3.947, 3.931, -6.181], [-3.904, 7.848, -6.258], [-3.901, 11.771, -6.312], [0.0, 1.96, -4.852], [0.0, 5.881, -4.852], [0.0, 9.802, -4.852], [-3.921, 5.881, -4.852], [-3.921, 9.802, -4.852], [-3.921, 13.722, -4.852], [-1.96, 13.722, -3.465], [-5.881, 9.802, -3.465], [1.96, 5.881, -3.465], [1.96, 9.802, -3.465], [-1.96, 5.881, -3.465], [-1.96, 9.802, -3.465], [-5.881, 7.841, -2.079], [1.96, 3.921, -2.079], [1.96, 7.841, -2.079], [-1.96, 3.921, -2.079], [-1.96, 7.841, -2.079], [-1.96, 11.762, -2.079], [-3.921, 3.921, -0.693], [-3.921, 7.841, -0.693], [-3.921, 11.762, -0.693], [0.0, 0.0, -0.693], [0.0, 3.921, -0.693], [0.0, 7.841, -0.693], [-3.921, 5.881, 0.693], [-3.921, 9.802, 0.693], [-3.921, 13.722, 0.693], [0.0, 1.96, 0.693], [0.0, 5.881, 0.693], [0.0, 9.802, 0.693], [1.96, 9.802, 2.079], [-1.96, 5.881, 2.079], [-1.96, 9.802, 2.079], [-5.881, 5.881, 2.079], [-5.881, 9.802, 2.079], [1.96, 5.881, 2.079], [-1.96, 3.921, 3.465], [-1.96, 7.841, 3.465], [-1.96, 11.762, 3.465], [-5.881, 7.841, 3.465], [1.96, 3.921, 3.465], [1.96, 7.841, 3.465], [0.0, 0.0, 4.852], [0.0, 3.921, 4.852], [0.0, 7.841, 4.852], [-3.921, 3.921, 4.852], [-3.921, 7.841, 4.852], [-3.921, 11.762, 4.852], [-0.012, 1.973, 6.214], [-0.024, 5.867, 6.241], [-0.024, 9.804, 6.235], [-3.905, 5.887, 6.267], [-3.897, 9.814, 6.247], [-3.896, 13.718, 6.249], [-1.966, 1.984, 7.578], [-5.89, 9.859, 7.585], [1.956, 5.876, 7.595], [-1.957, 9.783, 7.671], [-5.87, 5.929, 7.665], [-1.945, 5.828, 7.684], [1.897, 7.854, 8.904], [-1.9, 11.787, 9.02], [-1.98, 7.791, 9.08], [-5.965, 7.955, 9.022], [-1.864, 3.839, 9.079], [1.915, 3.955, 9.062], [-3.853, 3.837, 10.415], [-3.792, 11.774, 10.498], [0.032, 7.722, 10.479], [-3.954, 7.832, 10.51], [-0.253, 0.235, 10.51], [-0.135, 3.709, 10.816], [-5.743, 9.904, 11.212], [-3.027, 13.907, 11.387], [1.988, 5.762, 11.414], [-0.832, 5.828, 11.945], [-0.519, 9.913, 11.966], [-3.051, 9.713, 11.88], [-3.404, 5.496, 12.11], [-0.498, 1.858, 12.052], [-5.086, 7.158, 12.311], [1.575, 8.316, 12.315], [-4.001, 11.776, 12.909], [-6.68, 8.621, 13.436], [-1.85, 2.819, 13.57], [-3.247, 14.228, 13.666], [-4.532, 9.333, 13.711], [0.059, 11.596, 13.792], [0.63, 6.492, 13.794], [-1.448, 7.468, 13.708], [-1.929, 12.542, 13.904], [-1.663, 5.156, 14.376], [0.316, 9.075, 14.104], [2.606, 5.523, 14.166], [0.662, 3.599, 14.148], [-2.139, 9.962, 14.642], [-3.988, 6.558, 14.723], [2.78, 8.208, 14.84], [-4.622, 11.123, 15.111], [-1.132, 12.147, 16.162], [-2.637, 3.249, 16.185], [1.745, 6.183, 16.275], [-5.779, 8.956, 16.229], [-3.423, 13.358, 16.281], [-0.69, 7.188, 16.258], [-3.154, 8.271, 16.445], [-0.233, 2.281, 16.391], [-5.946, 11.598, 16.925], [-0.382, 4.673, 16.911], [-3.298, 10.707, 16.962], [-2.892, 5.77, 16.981], [-1.023, 9.75, 17.011], [1.526, 8.606, 17.086], [-5.103, 6.634, 17.137], [3.757, 7.811, 17.213], [-4.328, 8.655, 18.481], [-2.295, 12.55, 18.427], [0.584, 6.638, 18.414], [-1.388, 2.733, 18.462], [0.957, 1.862, 18.47], [2.906, 5.78, 18.419], [-1.975, 7.756, 18.467], [-0.011, 11.7, 18.378], [-2.195, 10.169, 19.136], [-4.06, 6.22, 19.227], [2.682, 8.189, 19.272], [0.779, 4.256, 19.08], [-4.631, 11.137, 19.22], [-6.546, 7.204, 19.276], [0.251, 9.194, 19.226], [-1.651, 5.228, 19.229], [-3.146, 8.194, 20.778], [-1.153, 12.112, 20.767], [1.726, 6.184, 20.726], [-0.18, 2.335, 20.793], [-5.612, 9.17, 20.862], [-3.588, 13.09, 20.787], [-0.731, 7.203, 20.79], [-2.648, 3.303, 20.864], [-3.45, 10.729, 21.555], [-5.373, 6.768, 21.575], [1.458, 8.72, 21.513], [-0.578, 4.829, 21.618], [-0.909, 9.61, 21.496], [-2.866, 5.682, 21.66], [-3.861, 15.494, 21.519], [-5.738, 11.545, 21.585]]}}], "notes_on_the_results": {"notes": ["in all of its cells the two crystals have mixed, so the interface isn't abrupt: the barrier there is that of the mixed layer found, and not of the contact's own crystal and face, and the interface energy includes the heat of that reaction, as far as this thin cell and short search let it go", "the search could add or remove atoms at the chemical potentials given, as if from a reservoir, and the interface energy includes what that gained; had the two crystals been their only source, with pure elements left over, the same cells would give 0.56 J/m², or less if those elements reacted in turn"]}, "run_times": ["structure search with the learned potential PET-MAD, 4 runs (175 to 209 atoms): 770 to 1,161 s each on 16 vCPUs (AMD EPYC).", "r²SCAN relaxation in our DFT code, 4 runs (175 to 209 atoms): 182 to 700 s each on 16 vCPUs (AMD EPYC).", "r²SCAN single point in our DFT code (175 atoms): 1,184 s on 60 vCPUs (Intel Xeon).", "r²SCAN single point in our DFT code, 3 runs (191 to 209 atoms): 161 to 380 s each on 60 vCPUs (AMD EPYC)."]}